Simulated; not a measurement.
{"title": "HF breaking the last Si–Si back bond of (*Si)SiF₃, with H₂O as the proton's relay, on Si(100)-(2×1), with one H on each dimer atom (after 2 HF)", "sort": "cleavage of the last back bond", "process": "chemical etching, by neutral molecules or atoms in a vacuum, with no ions, light or solvent", "equation": "(*Si)SiF₃ + HF(g) + H₂O(g) → *SiH + H₂O(g) + SiF₄(g)", "notation": "A star marks an atom that is bound to the rest of the solid, a dot a dangling bond, and (g) one molecule or atom in the gas.", "surface": "Si(100)-(2×1), with one H on each dimer atom. On the reacting Si atom, F took the place of H. The surface had already been through (*Si)₂(*SiH)SiF + HF(g) → (*Si)₂SiF₂ + *SiH₂. Then came (*Si)₂SiF₂ + HF(g) → (*Si)SiF₃ + *SiH. Each earlier step gave the lowest such product that a search found, whatever its barrier.", "molecules": ["HF, hydrogen fluoride", "H₂O, water"], "series": [{"series": "A molecule breaks one of a surface atom's bonds (the etchant: HF; the surface: Si(100)-(2×1), with one H on each dimer atom; the site: 1; the bond: to *Si (a back bond); the atom's end groups: F₃; the atom's bonds to the solid: 1; the earlier steps: 2 × HF)", "what_changes": "the proton's relay", "here": "H₂O"}, {"series": "A molecule breaks one of a surface atom's bonds (the etchant: HF; the proton's relay: H₂O; the atom's end groups: F₃; the atom's bonds to the solid: 1; the earlier steps: 2 × HF; the kind of bond: one to the solid)", "what_changes": "the surface and its site", "here": "Si(100)-(2×1), with one H on each dimer atom; site 1; (*Si)SiF₃; bond to *Si (a back bond)"}, {"series": "A molecule breaks one of a surface atom's bonds (the etchant: HF; the proton's relay: H₂O; the surface: Si(100)-(2×1), with one H on each dimer atom; the site: 1; the atom's end groups at first: F; the kind of bond: one to the solid; the earlier steps' gas: HF)", "what_changes": "the number of earlier steps on that atom, and where an atom has unlike bonds the one that breaks", "here": "2, (*Si)SiF₃, bond to *Si (a back bond)"}], "method": {"slab": "The slab was cut from the bulk crystal, with 7 atomic layers and an H-capped back. The lowest 2 layers and their H are held. For this record DFT relaxed all but the 32 held atoms of the slab's 84 (Si₅₆H₂₅F₃), in a periodic cell of 10.87 by 10.87 Å at 90° (1.18 nm²) that is 27.5 Å high.", "dft": "Plane-wave PAW DFT, with a cutoff of 570 eV (around which the plane waves fade out), a 2×2 mesh of k-points shifted from Γ by 0.5 and 0.5 of a step, Gaussian smearing of 0.01 eV and a dipole correction. Each gas is one molecule in a box, at the same cutoff. Structures were converged on r²SCAN+rVV10's own forces, to 0.03 eV/Å unless a doubt says otherwise, by our optimiser, in which a learned potential only chooses the next point. Each energy is then a single point with a search for lower electronic states, magnetic ones included. The values in HSE06-D3(BJ), rev-vdW-DF2, RPBE and ωB97M-V are such single points on r²SCAN+rVV10's structures, and not those methods' own minima or saddles. RPBE has no dispersion term, so can put a state that dispersion binds, as it does a large adsorbed molecule, far too high.", "search": "Paths were searched with the potential PET-MAD (PET-MAD-S 1.6, learned from r²SCAN without spin), with D3(BJ) added. From 1 choice of reacting atoms it relaxed 174 poses with the bonds half made, tried to climb from 4 of them to saddles, and drove the bonds from 16 other starts, and found 5 paths, repeats included. 4 of the lowest paths were then tried in DFT. The record gives one that runs downhill from the gas if there is one, and otherwise the lowest, preferring those without side reactions. Each saddle has a negative curvature in DFT, and was followed down on both sides. A lower path, or another reaction altogether, may exist. Any barrier between the gas and the path's start wasn't searched for in DFT. Beside those counts, a second search from 22 new starts, with another learned potential, offered DFT one further path. The lowest product was also sought by a second search, from new starts.", "clusters": "A value “on a cluster” is the slab's in ωB97M-V, plus the named method's less ωB97M-V's on H12F4OSi5, which is cut from each structure around the reacting atoms, with H on its 8 cut bonds. A gas is its own cluster. Those runs are the DFT code's, all-electron and scalar-relativistic, with the functionals in x2c-TZVPPall with added diffuse functions, and with no counterpoise correction. CCSD(T) is on restricted Hartree–Fock orbitals, with a frozen core and frozen natural orbitals, in x2c-TZVPPall, and MP2 adds the step to x2c-QZVPPall with diffuse functions, without extrapolating. Whatever the cluster leaves out, such as most of a molecule's binding by dispersion, stays the hybrid's. As a test of the cut, the change from r²SCAN+rVV10 to ωB97M-V in the barrier differs by 0.12 eV between cluster and slab, or 9% of that value.", "zero_point_terms": "They are harmonic, from the vibrations of 14 atoms at and around the reacting bonds, with all the others held.", "warnings": "The optimiser's points go through the program's interface for dynamics, which can warn of a trajectory's energy whenever the search jumps to an unrelated structure. A real change of electronic state at a given structure shows against its single point, and is then listed as a doubt."}, "known_errors": ["Where 17 saddles from the same search were set against experiments, mostly for small molecules on silicon and metals, r²SCAN+rVV10's energy from the gas was off by 0.38 eV on average (70% of their mean size), and too low in 16. Against seven measured activation energies of eliminations from silanes, halodisilanes and germanes in the gas, r²SCAN+rVV10 with zero-point terms was off by 0.18 eV on average (8%), and missed our mark on the changes between like reactions (0.28 eV off, or about 100% of their mean size). On those molecules ωB97M-V (7%) and CCSD(T) (5%) met our marks. The highest step of one atom's removal didn't predict the measured activation energies of eight whole etches of Si and SiO₂, and missed our mark. Three of those, all by halogens or their atoms, had a stage for which no path to a stable product was found, and the other five were off by 0.8 eV on average (about 80%).", "In a random 44 steps with a whole barrier, a harder search from another seed moved that by a mean 0.04 eV (3%), and lowered no highest saddle by over 0.05 eV, but in two it found only a barrier 0.3 or 0.5 eV (5 or 48%) higher. Of eight with a partial or stray path, it lowered one by 1.05 eV (75% of those barriers' mean). Of 11 with no barrier, it gave a saddle in one. ", "Energies are electronic ones, extrapolated to no smearing, with no zero-point, thermal or entropy terms and no spin–orbit coupling. They hold for this slab and coverage, and the slab's size wasn't varied for this case.", "A surface that earlier steps prepared may not be in its lowest form. ", "The earlier steps leave the group in a pit, where its neighbours' new atoms can press on it, and its leaving relieves that strain. "], "doubts": ["This is the flat monohydride, whereas a wafer that was last cleaned in HF is rougher and richer in H."], "reacting_bonds": {"mechanism_searched": "The reacting Si atom gains F, and the Si atom from which it parts gains H. The proton goes by way of H₂O, which takes it and gives up one of its own.", "site_and_mechanism": "by a relay", "bonds_to_form": ["Si49–F85", "O87–H86", "Si48–H88"], "bonds_to_break": ["F85–H86", "O87–H88", "Si49–Si48"]}, "outcome": "One saddle was found on the path.", "values": [{"quantity": "barrier", "definition": "The energy of the saddle less that of the adsorbed complex. The path itself starts 0.39 eV above the latter, and no barrier between those two was calculated.", "eV": {"r²SCAN+rVV10": 1.3, "CCSD(T) on a cluster": 1.67, "HSE06-D3(BJ)": 1.38, "rev-vdW-DF2": 1.37, "RPBE": 1.54, "ωB97M-V": 1.56}, "agreement": "The slab's 4 methods with dispersion span 0.26 eV, or 20% of r²SCAN+rVV10's value.", "zero_point_term_to_add_eV": {"r²SCAN+rVV10": 0.02}}, {"quantity": "saddle's energy from the gas", "definition": "The energy of the saddle less that of the reactants apart. It's negative where the saddle lies below the gas's level.", "eV": {"r²SCAN+rVV10": 0.46, "CCSD(T) on a cluster": 0.9, "HSE06-D3(BJ)": 0.63, "rev-vdW-DF2": 0.63, "RPBE": 1.38, "ωB97M-V": 0.76}, "agreement": "The slab's 4 methods with dispersion agree on the sign, and span 0.30 eV, or 65% of r²SCAN+rVV10's value. RPBE, without dispersion, has the same sign as r²SCAN+rVV10.", "zero_point_term_to_add_eV": {"r²SCAN+rVV10": 0.18}}, {"quantity": "reverse barrier", "definition": "The energy of the saddle less that of the path's end.", "eV": {"r²SCAN+rVV10": 2.52, "CCSD(T) on a cluster": 2.92, "HSE06-D3(BJ)": 2.43, "rev-vdW-DF2": 2.43, "RPBE": 2.94, "ωB97M-V": 2.77}, "agreement": "The slab's 4 methods with dispersion span 0.34 eV, or 13% of r²SCAN+rVV10's value.", "zero_point_term_to_add_eV": {"r²SCAN+rVV10": 0.08}}, {"quantity": "adsorption energy", "definition": "The energy of the adsorbed complex less that of the reactants apart. It's negative where the gas binds, before it reacts. Only places near the reacting sites were searched.", "eV": {"r²SCAN+rVV10": -0.85, "CCSD(T) on a cluster": -0.77, "HSE06-D3(BJ)": -0.75, "rev-vdW-DF2": -0.75, "RPBE": -0.16, "ωB97M-V": -0.8}, "agreement": "The slab's 4 methods with dispersion agree on the sign, and span 0.10 eV, or 12% of r²SCAN+rVV10's value. RPBE, without dispersion, has the same sign as r²SCAN+rVV10.", "zero_point_term_to_add_eV": {"r²SCAN+rVV10": 0.16}}, {"quantity": "reaction energy", "definition": "The energy of the products apart less that of the reactants apart. It's negative where the step releases energy. The surface after was relaxed from this path's end, and may not be in its lowest form.", "eV": {"r²SCAN+rVV10": -1.5, "CCSD(T) on a cluster": -1.54, "HSE06-D3(BJ)": -1.29, "rev-vdW-DF2": -1.37, "RPBE": -1.81, "ωB97M-V": -1.46}, "agreement": "The slab's 4 methods with dispersion agree on the sign, and span 0.21 eV, or 14% of r²SCAN+rVV10's value. RPBE, without dispersion, has the same sign as r²SCAN+rVV10.", "zero_point_term_to_add_eV": {"r²SCAN+rVV10": 0.02}}, {"quantity": "reaction energy before anything leaves", "definition": "The energy of the path's end less that of the reactants apart.", "eV": {"r²SCAN+rVV10": -2.06, "CCSD(T) on a cluster": -2.02, "HSE06-D3(BJ)": -1.8, "rev-vdW-DF2": -1.8, "RPBE": -1.56, "ωB97M-V": -2.01}, "agreement": "The slab's 4 methods with dispersion agree on the sign, and span 0.26 eV, or 13% of r²SCAN+rVV10's value. RPBE, without dispersion, has the same sign as r²SCAN+rVV10.", "zero_point_term_to_add_eV": {"r²SCAN+rVV10": 0.11}}, {"quantity": "desorption energy of what leaves", "definition": "The energy of the products apart less that of the path's end. It includes the surface's relaxation afterwards, and no barrier to it was searched for.", "eV": {"r²SCAN+rVV10": 0.56, "CCSD(T) on a cluster": 0.49, "HSE06-D3(BJ)": 0.51, "rev-vdW-DF2": 0.43, "RPBE": -0.25, "ωB97M-V": 0.55}, "agreement": "The slab's 4 methods with dispersion agree on the sign, and span 0.13 eV, or 23% of r²SCAN+rVV10's value. RPBE, without dispersion, has the opposite sign to r²SCAN+rVV10.", "zero_point_term_to_add_eV": {"r²SCAN+rVV10": -0.09}}], "rate_constants": {"about": "log₁₀ of rates in s⁻¹ over one saddle at one site, by harmonic transition-state theory. Each takes its method's energies, and r²SCAN+rVV10's quantum vibrations of the atoms that the zero-point terms cover, with those under 50 cm⁻¹ raised to that. The spread is that of the methods with dispersion. It isn't the whole error, since tunnelling, other paths, anharmonic motion and the other atoms' entropy are left out. None is given where a barrier is too low for the theory, or from a molecule that the method binds by under 3kT. They haven't been checked against measurements, and aren't rates of growth or etching.", "tables": [{"of": "From the adsorbed complex over the saddle. The molecule can desorb instead, so this doesn't rank gases by how readily they react.", "rates": [{"celsius": 25, "log10_per_second": {"r²SCAN+rVV10": -11.4, "CCSD(T) on a cluster": -17.6, "HSE06-D3(BJ)": -12.6, "rev-vdW-DF2": -12.6, "RPBE": null, "ωB97M-V": -15.8}, "spread_in_decades": 6.2}, {"celsius": 250, "log10_per_second": {"r²SCAN+rVV10": -2.2, "CCSD(T) on a cluster": -5.7, "HSE06-D3(BJ)": -2.9, "rev-vdW-DF2": -2.8, "RPBE": null, "ωB97M-V": -4.6}, "spread_in_decades": 3.5}, {"celsius": 600, "log10_per_second": {"r²SCAN+rVV10": 2.7, "CCSD(T) on a cluster": 0.5, "HSE06-D3(BJ)": 2.2, "rev-vdW-DF2": 2.3, "RPBE": null, "ωB97M-V": 1.2}, "spread_in_decades": 2.2}]}, {"of": "Backwards from the path's end over the saddle. The molecule can desorb instead, so this doesn't rank gases by how readily they react.", "rates": [{"celsius": 25, "log10_per_second": {"r²SCAN+rVV10": -33.0, "CCSD(T) on a cluster": -39.8, "HSE06-D3(BJ)": -31.5, "rev-vdW-DF2": -31.4, "RPBE": null, "ωB97M-V": -37.3}, "spread_in_decades": 8.4}, {"celsius": 250, "log10_per_second": {"r²SCAN+rVV10": -14.5, "CCSD(T) on a cluster": -18.4, "HSE06-D3(BJ)": -13.6, "rev-vdW-DF2": -13.6, "RPBE": null, "ωB97M-V": -16.9}, "spread_in_decades": 4.8}, {"celsius": 600, "log10_per_second": {"r²SCAN+rVV10": -4.8, "CCSD(T) on a cluster": -7.1, "HSE06-D3(BJ)": -4.3, "rev-vdW-DF2": -4.2, "RPBE": null, "ωB97M-V": -6.2}, "spread_in_decades": 2.9}]}]}, "notes": ["Where two minima follow each other on the path, the saddle between them wasn't located. They can differ in conformation or in bonding.", "O87–H88 parted between intermediate 1 and the path's end, along a rough scan that rose by 0.03 eV at most and stayed below the highest saddle.", "A separate search over sites and conformers found no product of this equation alone that lies more than 0.05 eV below this path's."], "states": {"about": "All of these are r²SCAN+rVV10's, unless a key names another method. An atom's number is its place in the cell, and a bonded neighbour is any atom within about 1.3 times the sum of the covalent radii, which at a saddle can be a mere contact. Energies count from the surface before the step, with any arriving gas far away. An imaginary wavenumber is from DFT's curvature along a direction that the optimiser's model gave, so its size is a lower limit. Stiff vibrations are the harmonic ones above 1300 cm⁻¹, of the atoms around the reacting bonds alone. Bader's charges are left out where their basins were doubtful, and on a slab with covalent bonds between like atoms, where their signs can mislead. Löwdin's are on another scale, and are too positive by the electrons that their orbitals miss, as their mean shows. A slab's gap and edges are those of the whole thin slab at its k-points, surface states and underside included, so they aren't the material's own. Those points omit Γ, so they can overstate even the slab's gap, and serve only to compare states. Where a molecule has no bound empty level, its LUMO is a state of its box. The dipole is the whole cell's, and is positive where its positive end is on top.", "in_order": [{"state": "the surface before the step", "is": "a minimum", "lengths_Å": {"Si49–Si48": 2.33}, "stiff_vibrations_per_cm": [2175], "bonded_neighbours_Å": {"Si48": "Si49 2.33, Si56 2.36, Si33 2.37, Si36 2.38", "Si49": "F81 1.58, F80 1.59, F83 1.59, Si48 2.33"}, "loewdin_charges_e": {"Si48": -0.08, "Si49": 1.66, "mean of all atoms": 0.04}, "gap_eV": {"r²SCAN+rVV10": 1.81, "HSE06-D3(BJ)": 2.25}, "band_edges_from_the_vacuum_eV": {"r²SCAN+rVV10": {"highest_filled": -5.55, "lowest_empty": -3.74}, "HSE06-D3(BJ)": {"highest_filled": -5.82, "lowest_empty": -3.57}}, "dipole_e_Å": -0.16}, {"state": "the first arriving gas", "is": "a molecule of HF", "lengths_Å": {"F85–H86": 0.92}, "stiff_vibrations_per_cm": [4095], "bonded_neighbours_Å": {"F85": "H86 0.92", "H86": "F85 0.92"}, "loewdin_charges_e": {"F85": -0.46, "H86": 0.53, "mean of all atoms": 0.04}, "homo_lumo_gap_eV": {"r²SCAN+rVV10": 9.73, "HSE06-D3(BJ)": 10.74}}, {"state": "the second arriving gas", "is": "a molecule of H₂O", "lengths_Å": {"O87–H88": 0.96}, "stiff_vibrations_per_cm": [1643, 3811, 3912], "bonded_neighbours_Å": {"O87": "H88 0.96, H89 0.96", "H88": "O87 0.96"}, "loewdin_charges_e": {"O87": -0.73, "H88": 0.43, "mean of all atoms": 0.04}, "homo_lumo_gap_eV": {"r²SCAN+rVV10": 7.22, "HSE06-D3(BJ)": 7.97}}, {"state": "the adsorbed complex", "is": "a minimum off the path, the lowest that was found with the gas whole, which may lie at another site", "energy_eV": -0.85, "lengths_Å": {"O87–H86": 1.59, "F85–H86": 0.96, "O87–H88": 0.97, "H88–F83": 1.99, "F85–Si51": 3.21}, "stiff_vibrations_per_cm": [1649, 2170, 3224, 3737, 3849], "bonded_neighbours_Å": {"Si51": "H74 1.49, Si46 2.35, Si43 2.36, Si56 2.40", "F83": "Si49 1.61", "F85": "H86 0.96", "H86": "F85 0.96", "O87": "H89 0.96, H88 0.97", "H88": "O87 0.97"}, "loewdin_charges_e": {"Si51": 0.17, "F83": -0.48, "F85": -0.49, "H86": 0.46, "O87": -0.66, "H88": 0.42, "mean of all atoms": 0.04}, "gap_eV": {"r²SCAN+rVV10": 1.81, "HSE06-D3(BJ)": 2.25}, "dipole_e_Å": 0.0}, {"state": "the path's start", "is": "a minimum", "energy_eV": -0.46, "lengths_Å": {"Si49–F85": 2.48, "O87–H86": 1.46, "Si48–H88": 5.5, "F85–H86": 0.99, "O87–H88": 0.97, "Si49–Si48": 2.35}}, {"state": "the saddle", "is": "a saddle", "energy_eV": 0.46, "lengths_Å": {"Si49–F85": 1.62, "O87–H86": 1.0, "Si48–H88": 3.47, "F85–H86": 1.59, "O87–H88": 1.03, "Si49–Si48": 2.98}, "angles_deg": {"H86–F85–Si49": 106, "Si48–Si49–F85": 85, "F85–H86–O87": 167, "H88–O87–H86": 105, "O87–H88–Si48": 115, "Si49–Si48–H88": 60}, "imaginary_wavenumber_per_cm": 83, "stiff_vibrations_per_cm": [1629, 1691, 2138, 2571, 2866, 3239], "bonded_neighbours_Å": {"Si48": "Si56 2.36, Si36 2.39, Si33 2.39", "Si49": "F80 1.57, F83 1.58, F81 1.59, F85 1.62", "F85": "Si49 1.62", "H86": "O87 1.00", "O87": "H86 1.00, H89 1.02, H88 1.03", "H88": "O87 1.03"}, "loewdin_charges_e": {"Si48": -0.29, "Si49": 1.97, "F85": -0.46, "H86": 0.44, "O87": -0.47, "H88": 0.4, "mean of all atoms": 0.04}, "gap_eV": {"r²SCAN+rVV10": 1.4, "HSE06-D3(BJ)": 1.82}, "dipole_e_Å": 0.17}, {"state": "intermediate 1", "is": "a minimum", "energy_eV": 0.26, "lengths_Å": {"Si49–F85": 1.59, "O87–H86": 0.98, "Si48–H88": 3.19, "F85–H86": 1.73, "O87–H88": 1.04, "Si49–Si48": 3.96}}, {"state": "the path's end", "is": "a minimum", "energy_eV": -2.06, "lengths_Å": {"Si49–F85": 1.56, "O87–H86": 0.96, "Si48–H88": 1.49, "F85–H86": 3.33, "O87–H88": 2.81, "Si49–Si48": 4.81}, "stiff_vibrations_per_cm": [1629, 2177, 2187, 3729, 3856], "bonded_neighbours_Å": {"Si48": "H88 1.49, Si56 2.34, Si36 2.35, Si33 2.37", "Si49": "F85 1.56, F83 1.56, F80 1.57, F81 1.57", "F85": "Si49 1.56", "H86": "O87 0.96", "O87": "H86 0.96, H89 0.97", "H88": "Si48 1.49"}, "loewdin_charges_e": {"Si48": 0.14, "Si49": 2.13, "F85": -0.46, "H86": 0.43, "O87": -0.68, "H88": -0.09, "mean of all atoms": 0.04}, "gap_eV": {"r²SCAN+rVV10": 1.83, "HSE06-D3(BJ)": 2.27}, "dipole_e_Å": -0.16}, {"state": "the surface after the step", "is": "a minimum", "lengths_Å": {"Si48–H88": 1.48}, "stiff_vibrations_per_cm": [2161, 2204], "bonded_neighbours_Å": {"Si48": "H88 1.48, Si56 2.34, Si36 2.35, Si33 2.37", "H88": "Si48 1.48"}, "loewdin_charges_e": {"Si48": 0.13, "H88": -0.06, "mean of all atoms": 0.04}, "gap_eV": {"r²SCAN+rVV10": 1.83, "HSE06-D3(BJ)": 2.27}, "band_edges_from_the_vacuum_eV": {"r²SCAN+rVV10": {"highest_filled": -5.27, "lowest_empty": -3.44}, "HSE06-D3(BJ)": {"highest_filled": -5.52, "lowest_empty": -3.25}}, "dipole_e_Å": 0.03}, {"state": "the first leaving gas", "is": "a molecule of H₂O", "lengths_Å": {"O87–H86": 0.96}, "stiff_vibrations_per_cm": [1641, 3811, 3912], "bonded_neighbours_Å": {"H86": "O87 0.96", "O87": "H86 0.96, H89 0.96"}, "loewdin_charges_e": {"H86": 0.43, "O87": -0.73, "mean of all atoms": 0.04}, "homo_lumo_gap_eV": {"r²SCAN+rVV10": 7.22, "HSE06-D3(BJ)": 7.97}}, {"state": "the second leaving gas", "is": "a molecule of SiF₄", "lengths_Å": {"Si49–F85": 1.56}, "bonded_neighbours_Å": {"Si49": "F83 1.56, F85 1.56, F81 1.56, F80 1.56", "F85": "Si49 1.56"}, "loewdin_charges_e": {"Si49": 2.19, "F85": -0.47, "mean of all atoms": 0.06}, "homo_lumo_gap_eV": {"r²SCAN+rVV10": 10.51, "HSE06-D3(BJ)": 11.53}}]}, "structures": {"about": "Positions in Å of the reacting groups and the atoms that hold them, with the vacuum along +z. The minima and saddles are r²SCAN+rVV10's. The slab is periodic in its plane, so two bonded atoms may be printed a cell apart.", "the path's start": "Si33 -0.04 5.41 12.49; Si36 2.78 2.82 12.43; Si48 1.28 3.99 13.87; Si49 1.46 5.00 15.99; Si56 0.39 2.07 14.92; F80 -0.07 5.43 16.19; F81 1.71 4.04 17.22; F83 2.24 6.35 16.35; F85 3.81 4.25 15.78; H86 4.30 4.71 16.51; O87 5.00 5.49 17.53; H88 4.71 6.41 17.43; H89 5.95 5.51 17.39", "the saddle": "Si33 0.01 5.36 12.53; Si36 2.70 2.86 12.41; Si48 1.44 4.12 14.00; Si49 0.98 5.47 16.62; Si56 0.48 2.16 14.92; F80 -0.42 5.03 16.06; F81 0.51 6.09 18.00; F83 1.81 6.68 16.03; F85 2.00 4.36 17.22; H86 3.47 4.91 16.95; O87 4.32 5.23 16.55; H88 4.06 5.67 15.66; H89 4.82 4.38 16.32", "the path's end": "Si33 -0.03 5.43 12.47; Si36 2.75 2.74 12.28; Si48 1.32 3.94 13.71; Si49 0.10 5.78 17.98; Si56 0.47 2.16 14.96; F80 0.06 5.50 16.43; F81 -1.21 6.60 18.27; F83 1.27 6.72 18.42; F85 -0.02 4.48 18.83; H86 3.10 4.85 17.74; O87 2.30 4.42 17.42; H88 2.17 4.73 14.63; H89 2.39 4.43 16.46"}, "run_times": ["r²SCAN+rVV10 relaxation, with the learned potential PET-MAD choosing the steps, 15 runs (80 to 89 atoms): 23 to 148 s each on 16 vCPUs (AMD EPYC, Intel Xeon).", "r²SCAN+rVV10 single point, with a search for lower electronic states, 19 runs (80 to 89 atoms): 44 to 207 s each on 16 vCPUs (AMD EPYC, Intel Xeon).", "search for the lowest product with the learned potential PET-MAD and D3(BJ), 4 runs (82 to 89 atoms): 114 to 248 s each on 16 vCPUs (AMD EPYC, Intel Xeon).", "r²SCAN+rVV10 relaxation of a molecule in the DFT code, with the learned potential PET-MAD choosing the steps, 5 runs (2 to 5 atoms): 11 to 28 s each on 8 vCPUs (AMD EPYC, Intel Xeon).", "r²SCAN+rVV10 single point of a molecule in the DFT code, with a search for lower electronic states, 5 runs (2 to 5 atoms): 12 to 32 s each on 8 vCPUs (AMD EPYC, Intel Xeon).", "relaxations with the learned potential PET-MAD and D3(BJ) (84 atoms): 257 s on 8 vCPUs (AMD EPYC).", "search for the step's paths with the learned potential PET-MAD and D3(BJ) (89 atoms): 4,733 s on 16 vCPUs (AMD EPYC).", "starts for a second search with the learned potential PET-MAD and D3(BJ) (89 atoms): 284 s on 8 vCPUs (AMD EPYC).", "searches for saddles and their ends with a learned potential, and not DFT (89 atoms): 528 s on one shared H100.", "single points on a second search's paths with the learned potential PET-MAD and D3(BJ) (89 atoms): 46 s on 4 vCPUs (AMD EPYC).", "r²SCAN+rVV10 search for saddles and their ends in the DFT code, with the learned potential PET-MAD choosing the steps (89 atoms): 1,040 s on 16 vCPUs (AMD EPYC).", "first guesses at the step's saddles with the learned potential PET-MAD and D3(BJ) (86 atoms): 306 s on 16 vCPUs (AMD EPYC).", "relaxations with a learned potential, and not DFT (81 atoms): 10 s on one shared H100.", "checks of the proposed structures with the learned potential PET-MAD and D3(BJ) (86 atoms): 27 s on 8 vCPUs (AMD EPYC).", "rev-vdW-DF2 single point of a molecule in the DFT code, with a search for lower electronic states, 4 runs (2 to 5 atoms): 9 to 20 s each on 8 vCPUs (AMD EPYC, Intel Xeon).", "RPBE single point of a molecule in the DFT code, with a search for lower electronic states, 4 runs (2 to 5 atoms): 6 to 10 s each on 8 vCPUs (AMD EPYC, Intel Xeon).", "HSE06-D3(BJ) single point of a molecule in the DFT code, with a search for lower electronic states, 4 runs (2 to 5 atoms): 12 to 16 s each on 8 vCPUs (AMD EPYC, Intel Xeon).", "ωB97M-V single point of a molecule in the DFT code, with a search for lower electronic states, 4 runs (2 to 5 atoms): 30 to 47 s each on 8 vCPUs (AMD EPYC, Intel Xeon).", "rev-vdW-DF2 single point, with a search for lower electronic states (84 atoms): 37 s on 16 vCPUs (AMD EPYC).", "RPBE single point, with a search for lower electronic states (84 atoms): 29 s on 16 vCPUs (AMD EPYC).", "HSE06-D3(BJ) single point, with a search for lower electronic states (84 atoms): 16 s on one H200.", "ωB97M-V single point, with a search for lower electronic states (84 atoms): 43 s on one H200.", "rev-vdW-DF2 single points on 4 structures in the DFT code, with a search for lower electronic states (89 atoms): 305 s on 16 vCPUs (Intel Xeon).", "RPBE single points on 4 structures in the DFT code, with a search for lower electronic states (89 atoms): 136 s on 16 vCPUs (AMD EPYC).", "HSE06-D3(BJ) single points on 4 structures in the DFT code, with a search for lower electronic states (89 atoms): 55 s on one H200.", "ωB97M-V single points on 4 structures in the DFT code, with a search for lower electronic states (89 atoms): 158 s on one H200.", "r²SCAN+rVV10 force constants by finite differences in the DFT code, 5 runs (81 to 89 atoms): 218 to 1,240 s each on 16 vCPUs (AMD EPYC, Intel Xeon).", "r²SCAN+rVV10 force constants by finite differences in the DFT code, 4 runs (2 to 5 atoms): 25 to 86 s each on 8 vCPUs (AMD EPYC, Intel Xeon).", "single points of a molecule or a capped cluster in HSE06-D3(BJ), ωB97M-V, r²SCAN+rVV10, in a triple-zeta basis, in the DFT code, 9 runs (2 to 22 atoms): 3 to 33 s each on 8 vCPUs (AMD EPYC).", "CCSD(T) of a molecule or a capped cluster in a triple-zeta basis, with MP2 in a quadruple-zeta one, in the DFT code (17 atoms): 48 s on 16 vCPUs (AMD EPYC).", "CCSD(T) of a molecule or a capped cluster in a triple-zeta basis, with MP2 in a quadruple-zeta one, in the DFT code, 5 runs (2 to 14 atoms): 4 to 80 s each on 8 vCPUs (AMD EPYC).", "CCSD(T) of a molecule or a capped cluster in a triple-zeta basis, with MP2 in a quadruple-zeta one, in the DFT code, 3 runs (22 atoms): 59 to 92 s each on 32 vCPUs (AMD EPYC, Intel Xeon)."]}